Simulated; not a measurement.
{"formula": "CuZn2AlTe4", "space_group": "I-42m", "property": "shifts of the vibrations at Γ with pressure", "method": {"name": "harmonic modes at Γ, from force constants by displacements in r²SCAN+rVV10, in cells with 2% less and more volume, with the shape and atoms relaxed", "program": "The DFT code, with our own scripts for the modes and their slopes", "known_error": "In our tests on 14 insulators without moments, half of 62 measured slopes, all under 10 cm⁻¹ per GPa, were met within 0.4, and nine in ten within 1.1."}, "notes": ["A Grüneisen parameter is −d ln ν/d ln V, and a slope is that times the frequency over the bulk modulus, both at zero pressure and 0 K.", "In our tests, two codes' Grüneisen parameters differed by up to 0.15 for lines above 170 cm⁻¹, and mostly by up to 0.4 for those from 90 to 150, and none under 90 was compared. For a line near 90 cm⁻¹ that pressure softens fast, they were −5.9 and −4.4.", "Polar modes are taken at their transverse frequencies.", "The values leave out spin–orbit coupling.", "The remaining notes are on the crystal's structure and ground state.", "r²SCAN+rVV10 puts Cu's and Ag's filled d levels too high, so such a compound's gap is typically 0.6 to 1.1 eV too narrow, and can close.", "With spin–orbit coupling a gap in r²SCAN+rVV10 is usually too narrow, so it needn't be nearer the real one than the gap without."], "structure": {"cell": {"a": 6.049, "c": 12.053}, "sites": [["Cu", "2a", 0, 0, 0], ["Zn", "4d", 0, 0.5, 0.25], ["Al", "2b", 0, 0, 0.5], ["Te", "8i", 0.2457, 0.2457, 0.1226]], "relaxed_in": "r²SCAN+rVV10", "starting_structure": "a calculated one from the Alexandria database"}, "values": {"highest_mode_slope_cm-1_per_GPa": 7.2, "highest_mode_gruneisen_parameter": 1.29, "least_gruneisen_parameter_of_modes_from_50_cm-1": -1.4, "modes": [{"frequency_cm-1": 58, "symmetry": "E", "allowed_in": "Raman and infrared", "gruneisen_parameter": -1.4, "slope_cm-1_per_GPa": -1.4, "kinetic_energy_and_motion": "Te 56%, Zn 22%, Cu 20%"}, {"frequency_cm-1": 71, "symmetry": "B1", "allowed_in": "Raman", "gruneisen_parameter": -0.1, "slope_cm-1_per_GPa": -0.1, "kinetic_energy_and_motion": "Zn 54%, Te 46%"}, {"frequency_cm-1": 80, "symmetry": "E", "allowed_in": "Raman and infrared", "gruneisen_parameter": -0.5, "slope_cm-1_per_GPa": -0.7, "kinetic_energy_and_motion": "Te 65%, Zn 25%"}, {"frequency_cm-1": 83, "symmetry": "B2", "allowed_in": "Raman and infrared", "gruneisen_parameter": 0.0, "slope_cm-1_per_GPa": 0.0, "kinetic_energy_and_motion": "Te 57%, Cu 34%"}, {"frequency_cm-1": 132, "symmetry": "A2", "allowed_in": "neither Raman nor infrared", "gruneisen_parameter": 1.4, "slope_cm-1_per_GPa": 3.4, "kinetic_energy_and_motion": "Te 100%"}, {"frequency_cm-1": 138, "symmetry": "A1", "allowed_in": "Raman", "gruneisen_parameter": 1.5, "slope_cm-1_per_GPa": 3.8, "kinetic_energy_and_motion": "Te 100%"}, {"frequency_cm-1": 149, "symmetry": "A1", "allowed_in": "Raman", "gruneisen_parameter": 1.3, "slope_cm-1_per_GPa": 3.5, "kinetic_energy_and_motion": "Te 100%"}, {"frequency_cm-1": 153, "symmetry": "E", "allowed_in": "Raman and infrared", "gruneisen_parameter": 2.2, "slope_cm-1_per_GPa": 6.1, "kinetic_energy_and_motion": "Cu 58%, Zn 26%, Te 16%; stretches Cu–Te"}, {"frequency_cm-1": 165, "symmetry": "B2", "allowed_in": "Raman and infrared", "gruneisen_parameter": 2.2, "slope_cm-1_per_GPa": 6.7, "kinetic_energy_and_motion": "Cu 54%, Te 37%; stretches Cu–Te"}, {"frequency_cm-1": 178, "symmetry": "E", "allowed_in": "Raman and infrared", "gruneisen_parameter": 2.05, "slope_cm-1_per_GPa": 6.6, "kinetic_energy_and_motion": "Zn 52%, Te 40%"}, {"frequency_cm-1": 180, "symmetry": "E", "allowed_in": "Raman and infrared", "gruneisen_parameter": 2.05, "slope_cm-1_per_GPa": 6.7, "kinetic_energy_and_motion": "Zn 57%, Te 41%"}, {"frequency_cm-1": 184, "symmetry": "B2", "allowed_in": "Raman and infrared", "gruneisen_parameter": 1.65, "slope_cm-1_per_GPa": 5.5, "kinetic_energy_and_motion": "Zn 72%, Te 25%"}, {"frequency_cm-1": 188, "symmetry": "B1", "allowed_in": "Raman", "gruneisen_parameter": 1.99, "slope_cm-1_per_GPa": 6.7, "kinetic_energy_and_motion": "Te 54%, Zn 46%"}, {"frequency_cm-1": 307, "symmetry": "B2", "allowed_in": "Raman and infrared", "gruneisen_parameter": 1.24, "slope_cm-1_per_GPa": 6.9, "kinetic_energy_and_motion": "Al 88%; stretches Al–Te"}, {"frequency_cm-1": 308, "symmetry": "E", "allowed_in": "Raman and infrared", "gruneisen_parameter": 1.29, "slope_cm-1_per_GPa": 7.2, "kinetic_energy_and_motion": "Al 88%; stretches Al–Te"}], "bulk_modulus_GPa": 55, "percent_change_of_axes_for_1_percent_of_volume": {"a": 0.34, "c": 0.32}}, "ground_state": {"method": "r²SCAN+rVV10", "program": "dft", "energy_above_hull_meV_per_atom": 0, "magnetic_order": "none"}, "notes_on_the_results": {"notes": ["A separate calculation of its harmonic spectrum, by frozen waves, found no imaginary mode at its own wavevectors."]}, "run_times": {"this_property": ["r²SCAN+rVV10 relaxation in a fixed cell, 5 runs (8 atoms, 200 k-points): from 7 s (1 step) to 13 s (3 steps) on 16 vCPUs (AMD EPYC), summing to 49 s.", "r²SCAN+rVV10 finite-difference Γ-point phonons with their ground state, 3 runs (8 atoms, 75 k-points): 32 to 36 s each on 16 vCPUs (AMD EPYC), summing to 1.7 min.", "Together these used 40 vCPU-minutes."]}}